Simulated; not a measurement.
{"formula": "MgTc2O8", "space_group": "P-3m1", "property": "spin–orbit splittings at the band edges", "method": {"name": "r²SCAN with spin–orbit coupling", "program": "dft", "known_error": "In our tests on 11 semiconductors with no atom heavier than tellurium, r²SCAN's split-off energies were typically 5% under the measured ones (in Carrier and Wei, arXiv:cond-mat/0403409), while its gaps are usually too narrow, and its spin splittings have had only one test against measurement (Sakano et al., arXiv:1205.3005)."}, "notes": ["The bands, and so the gap, were made self-consistent with spin–orbit coupling, with no atom moved.", "The crystal has an inversion, which with time reversal keeps every level twofold, so no band's spins are split.", "The remaining notes are on the crystal's structure and ground state.", "The gap in r²SCAN+rVV10 is typically 20 to 30% too narrow, by our tests."], "structure": {"cell": {"a": 5.708, "c": 5.945}, "sites": [["Mg", "1a", 0, 0, 0], ["Tc", "2d", "1/3", "2/3", 0.2922], ["O", "2d", "1/3", "2/3", 0.5766], ["O", "6i", 0.1695, 0.8305, 0.1974]], "relaxed_in": "r²SCAN+rVV10", "starting_structure": "a guess, made by putting other elements into another crystal's structure, and relaxing or resizing it with learned potentials"}, "values": {"r²SCAN_gap_without_the_coupling_eV": 3.63, "r²SCAN_gap_with_the_coupling_eV": 3.63, "valence_top_at": "Γ", "conduction_bottom_at": "A", "valence_spin_splitting_meV": 0, "valence_spin_splitting_coefficient_α_eV_Å": 0, "conduction_spin_splitting_meV": 0, "conduction_spin_splitting_coefficient_α_eV_Å": 0}, "ground_state": {"method": "r²SCAN+rVV10", "program": "dft", "energy_above_hull_meV_per_atom": 0, "magnetic_order": "none"}, "notes_on_the_results": {"notes": ["Without the coupling, neither edge is a threefold level that lies clear of the other bands, so no split-off energy is given."]}, "run_times": {"this_property": ["r²SCAN single point, 2 runs (11 atoms): 5 s (4×4×4 k-mesh) and 6 s (336 k-points) on 4 vCPUs (AMD EPYC).", "r²SCAN single point with band energies, 3 runs (11 atoms, 4×4×4 k-mesh): from 5 s (bands at 9 k-points) to 11 s (bands at 79 k-points) on 4 vCPUs (AMD EPYC), summing to 24 s.", "r²SCAN+SOC single point with band energies (11 atoms, 4×4×4 k-mesh, with a search for the band edges over many further k-points): 8 s on 16 vCPUs (AMD EPYC).", "Together these used 4.5 vCPU-minutes."]}}